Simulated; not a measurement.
{"formula": "Ba3MgSb2O9", "space_group": "P6_3/mmc", "property": "relaxed structure and ground state", "method": {"name": "r²SCAN+D4", "program": "dft", "in_general": "The crystal is relaxed with density functional theory in a plane-wave PAW code, using r²SCAN+D4, with spin. That is r²SCAN, a meta-GGA functional, with the D4 correction for dispersion forces. DFT starts from a learned potential's guess (PET-MAD or PET-OMat) where that lies near the starting structure, and from the starting structure too where the guess goes far. A few collinear magnetic orders are tried wherever a moment survives, and the relaxation keeps the starting symmetry unless such an order lowers it. All this is at 0 K, for perfectly ordered crystals, without zero-point energy, spin–orbit coupling or a Hubbard U. D4 adds an attraction between pairs of atoms, whose strength goes by their elements, their numbers of neighbours and their estimated charges, and a term for triples. For many elements the pairs' strength can change abruptly with the number of neighbours, which put steps of up to 40 meV per atom in the energies of their measured crystals as we scaled the cells. Such steps turned up with Be, Na, Mg, K, Ca, Cr, Mn, Fe, Co, Ni, Rb, Sr, Tc, Ru, Pd, In, Sn, Cs, Ba, Eu, Re, Os, Tl and Pb, though seldom with some of them. Smaller ones, of up to about 7 meV per atom, also turned up with some of the other elements, most often Mo and W."}, "notes": ["The dispersion term of r²SCAN+D4 can change abruptly with an atom's number of neighbours. As we scaled measured crystals' cells, this put steps of up to 29 meV per atom in the energies of some with Mg, and of up to 10 meV per atom in the energies of some with Ba. We didn't check this crystal or its elements' references for such a step. One could make its cell and energy wrong."], "structure": {"cell": {"a": 5.842, "c": 14.422}, "sites": [["Ba", "2b", 0, 0, 0.25], ["Ba", "4f", "1/3", "2/3", 0.0892], ["Mg", "2a", 0, 0, 0], ["Sb", "4f", "1/3", "2/3", 0.6511], ["O", "6h", 0.518, 0.036, 0.25], ["O", "12k", 0.1689, 0.3378, 0.5836]], "relaxed_in": "r²SCAN+D4", "starting_structure": "a measured one from the Crystallography Open Database", "before_relaxation": {"space_group": "P6_3/mmc", "cell": {"a": 5.844, "c": 14.409}, "sites": [["Ba", "2b", 0, 0, 0.25], ["Ba", "4f", "1/3", "2/3", 0.0911], ["Mg", "2a", 0, 0, 0], ["Sb", "4f", "1/3", "2/3", 0.6507], ["O", "6h", 0.5192, 0.0384, 0.25], ["O", "12k", 0.1695, 0.339, 0.5839]]}}, "values": {"volume_Å3_per_atom": 14.21, "density_g_per_cm3": 6.42, "formation_energy_eV_per_atom": -2.584, "band_gap_eV": 3.86, "least_direct_gap_eV": 3.86, "magnetic_order": "none"}, "measured": ["Measured at an unlisted temperature: a = 5.844 Å and c = 14.409 Å (Lufaso et al., Chemistry of Materials, 2005; COD 4000604). The relaxed volume is the same. In the measured cell, the relaxed fractional coordinates put every atom within 0.03 Å of its measured place."], "notes_on_the_results": {"notes": ["Relaxed Ba₃MgSb₂O₉: space group P6_3/mmc, 30 atoms in the primitive cell, 14.21 Å³ per atom, 6.42 g/cm³", "Neighbours: Ba1 has 12 O (6 at 2.93 and 6 at 2.95 Å) [BaO₁₂ anticuboctahedron]. Ba2 has 12 O (6 at 2.92, 3 at 2.98 and 3 at 3.00 Å) [BaO₁₂ cuboctahedron]. Mg has 6 O at 2.09 Å [MgO₆ octahedron]. Sb has 6 O (3 at 1.93 and 3 at 2.07 Å) [SbO₆ octahedron, angles 78 to 97°]. O1 has 2 Sb at 2.07 Å (87° apart) and 4 Ba (2 at 2.93 and 2 at 2.98 Å). O2 has 1 Sb at 1.93 Å, 1 Mg at 2.09 Å and 4 Ba (2 at 2.92, 1 at 2.95 and 1 at 3.00 Å). The shortest Sb–Sb distance is 2.85 Å, Ba–Sb 3.46 Å and Ba–Mg 3.61 Å.", "Formation energy: −2.584 eV per atom, from bcc Ba (space group Im-3m), hcp Mg (space group P6_3/mmc), rhombohedral Sb (space group R-3m) and O₂ molecules.", "Magnetism: no moments survive from a start with parallel spins.", "Band gap (r²SCAN+D4): 3.86 eV, direct, at Γ."]}, "run_times": {"this_calculation": ["r²SCAN+D4 single point (30 atoms, 32 k-points, spin-polarised): 54 s on 4 vCPUs (Intel Xeon).", "r²SCAN+D4 single point (30 atoms, 147 k-points): 16 s on 16 vCPUs (Intel Xeon).", "r²SCAN+D4 relaxation (30 atoms, 32 k-points, 7 steps): 14 s on 16 vCPUs (Intel Xeon).", "r²SCAN+D4 single point with band energies (30 atoms, 32 k-points, bands at 40 k-points): 17 s on 16 vCPUs (Intel Xeon).", "r²SCAN+D4 single point with band energies (30 atoms, 32 k-points, bands at 3 k-points): 21 s on 4 vCPUs (Intel Xeon).", "Together these used 18 vCPU-minutes."]}}